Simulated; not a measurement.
{"formula": "Mg3Ni4Al", "space_group": "P4/mmm", "property": "Bader charges", "method": {"name": "r²SCAN, with Bader's analysis of the density", "program": "our DFT code", "known_error": "In our tests on over 100 crystals, our DFT code's and VASP's mean charges of an element differed by 0.01 e in the median, and by about 0.3 e at most, in perchlorates, where our DFT code's match a calculation with all the electrons."}, "notes": ["Sites are numbered by element in the order of the structure's list, and are given only where an element's atoms differ by 0.05 e or more.", "A Bader charge is not an oxidation state: in a salt it's usually smaller, and in an alloy it also counts how the atoms share the space.", "Our own script averages the atoms' charges, and gives any maximum of the density on a bond between two like atoms of a non-metal or metalloid to those atoms.", "Electrons between the atoms, as in an electride, count as an atom's unless the density has a maximum there."], "values": {"mean_charges_e": {"Mg": 1.56, "Ni": -1.63, "Al": 1.85}, "charges_of_unlike_sites_e": {"Ni1": -1.59, "Ni2": -1.68}, "mean_basin_volumes_Å3": {"Mg": 5.4, "Ni": 20.9, "Al": 6.0}}, "structure": {"cell": {"a": 2.894, "c": 12.617}, "sites": [["Mg", "1a", 0, 0, 0], ["Mg", "2g", 0, 0, 0.2579], ["Ni", "2h", 0.5, 0.5, 0.1299], ["Ni", "2h", 0.5, 0.5, 0.3925], ["Al", "1b", 0, 0, 0.5]], "relaxed_in": "r²SCAN", "starting_structure": "a calculated one from the Alexandria database"}, "ground_state": {"method": "r²SCAN", "program": "our DFT code", "energy_above_hull_meV_per_atom": 45, "magnetic_order": "none"}, "run_times": {"this_property": ["Our DFT code, r²SCAN single point with Bader charges (8 atoms, 864 k-points): 24 s on 4 vCPUs (AMD EPYC)."]}}